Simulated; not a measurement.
{"formula": "Ta6CoRh5", "space_group": "Immm", "property": "plasma frequency and Fermi velocity", "method": {"name": "r²SCAN", "program": "The DFT code and BoltzTraP2 26.3.1", "known_error": "In our tests on 28 metals, its plasma frequencies missed the measured ones by 13% in the median and were mostly too high, most of all in the magnets Fe and FeSn, at 1.7 and 2.6 times the measured."}, "notes": ["BoltzTraP2 interpolated the bands from 3789 irreducible k-points. The sums over the Fermi surface are at 300 K, without spin–orbit coupling. The plasma frequency is Drude's, unscreened. All electrons are taken to have one mean free path λ, which isn't calculated. Correlations that make electrons heavier are left out.", "These are the figures of the magnetic order that is given, and can change much with that order.", "The remaining notes are on the crystal's structure and ground state.", "r²SCAN puts the magnetic metals Cr, Fe and Co too low in energy beside many of their compounds, so one that has been made can seem unstable, most of all where that element is among its competing phases.", "r²SCAN can give a metal moments that are too large, or that the real one lacks, and can choose the wrong order."], "caution": "The crystal's structure or ground state is in some doubt; see the notes after the results.", "values": {"plasma_frequency_eV": 5.7, "rms_fermi_velocity_1e5_m_per_s": 5.16, "resistivity_times_mean_free_path_1e-16_ohm_m2": 8.35, "lowest_plasma_frequency_eV": 4.94, "highest_plasma_frequency_eV": 6.13, "resistivity_times_mean_free_path_along_best_axis_1e-16_ohm_m2": 7.22, "resistivity_times_mean_free_path_along_worst_axis_1e-16_ohm_m2": 10.2, "spin_polarisation_of_current_percent": 0}, "structure": {"cell": {"a": 4.032, "b": 7.573, "c": 12.101}, "sites": [["Ta", "4g", 0, 0.2422, 0], ["Ta", "8l", 0, 0.2541, 0.3347], ["Co", "2b", 0, 0.5, 0.5], ["Rh", "2c", 0.5, 0.5, 0], ["Rh", "4i", 0, 0, 0.167], ["Rh", "4j", 0.5, 0, 0.3344]], "relaxed_in": "r²SCAN", "starting_structure": "a calculated one from the Alexandria database"}, "ground_state": {"method": "r²SCAN", "program": "dft", "energy_above_hull_meV_per_atom": 58, "magnetic_order": "ferromagnetic", "kind_of_order_is_decided_in_this_method": false}, "notes_on_the_results": {"notes": ["The plasma frequency is 6.13 eV along a, 5.94 along c and 4.94 along b, with a root mean square of 5.70.", "The resistivity times λ is 7.22 × 10⁻¹⁶ Ω m² along a, 8.15 along c and 10.2 along b, with a harmonic mean of 8.35.", "The mean plasma frequency is 4.02 eV for the majority spin and 4.04 eV for the minority spin, which add in squares. In these sums the two spins have 0.36 and 0.36 states per eV and atom, with root-mean-square velocities of 5.17 and 5.14 × 10⁵ m/s. With one relaxation time, the current's spin polarisation is 0%.", "The remaining notes are on the crystal's structure and ground state.", "The magnetic order is undecided, since the lowest states are too close to rank with confidence."]}, "run_times": {"this_property": ["r²SCAN single point with band energies, 20 runs (12 atoms, 540 k-points, spin-polarised): from 33 s (bands at 77 k-points) to 1.9 min (bands at 421 k-points) on 16 vCPUs, summing to 24 min.", "BoltzTraP2, band interpolation and Boltzmann transport, 4 runs (12 atoms, 22 bands): from 8 s (77 irreducible k-points) to 27 s (1,319 irreducible k-points) on 4 vCPUs (AMD EPYC), summing to 60 s.", "BoltzTraP2, band interpolation and Boltzmann transport (12 atoms, 22 bands, 3,789 irreducible k-points): 68 s on 32 vCPUs (AMD EPYC).", "Together these used 7.1 vCPU-hours."]}}